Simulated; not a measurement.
{"formula": "MnSiO3", "space_group": "P2_1/c", "property": "the elastic constants, and the bulk, shear and Young's moduli, in HSE06", "method": {"name": "small strains in HSE06, starting from the crystal as relaxed in HSE06", "program": "dft", "run_in": "HSE06", "as_run": ["The DFT code strained the relaxed crystal in HSE06. Its stresses aren't corrected for its coarse k-mesh, since we make no such correction for a magnetic insulator."], "in_general": "The crystal is relaxed in HSE06, with D3 dispersion if its ground state is in HSE06+D3 or has layers, chains or molecules, and strained slightly along each independent direction, in its magnetic order. Each cell's atoms are relaxed on a coarse k-mesh, and r²SCAN's change of stress on a fine one corrects for that, except in magnetic, correlated or nearly gapless insulators. The moduli are Hill's means at 0 K. The DFT code relaxes the crystal and each strained cell's atoms, and gives the stresses. Our own scripts combine them and fit the constants."}, "notes": ["The DFT code strained the relaxed crystal in HSE06. Its stresses aren't corrected for its coarse k-mesh, since we make no such correction for a magnetic insulator."], "caution": "Some of these results are doubtful; see the notes after them.", "structure": {"cell": {"a": 9.555, "b": 9.341, "c": 5.376, "beta": 101.73}, "sites": [["Mn", "4e", 0.25, 0.0006, 0.499], ["Mn", "4e", 0.2499, 0.644, 0.4991], ["Si", "4e", 0.0481, 0.1655, 0.7774], ["Si", "4e", 0.4521, 0.1653, 0.2249], ["O", "4e", 0.1006, 0.2335, 0.0624], ["O", "4e", 0.1255, 0.6617, 0.7837], ["O", "4e", 0.1258, 0.0141, 0.7629], ["O", "4e", 0.3743, 0.662, 0.2144], ["O", "4e", 0.375, 0.0134, 0.2356], ["O", "4e", 0.399, 0.2636, 0.4426]], "relaxed_in": "HSE06", "starting_structure": "a measured one from the Crystallography Open Database"}, "values": {"bulk_modulus_in_HSE06_in_GPa": null, "shear_modulus_in_HSE06_in_GPa": null, "Young's_modulus_in_HSE06_in_GPa": null}, "notes_on_the_results": {"notes": ["Stiffness: a strain of about 1% moves atoms by up to 0.25 Å, too far for the stresses to be taken as linear in it, so there are no reliable elastic constants. The crystal is very soft along that motion, or unstable. Atoms of the site O6 move furthest, one of them roughly along [01−1], under the strain ε₃ = −1% (x along a and y in the plane of a and b).", "A linear fit to the stresses all the same gives, in GPa, C₁₁ = 181, C₁₂ = 70.4, C₁₃ = 61.6, C₂₂ = 100, C₂₃ = 38.9, C₃₃ = 141, C₄₄ = 54.3, C₅₅ = 58.1, C₆₆ = 52.7, C₁₅ = −29.3, C₂₅ = −9.9, C₃₅ = −45.1, C₄₆ = −10.0 (atoms relaxed under strains of about 1%, x along a and y in the plane of a and b). Hill's mean of those gives a bulk modulus of 75.0 GPa and a shear modulus of 46.0 GPa. These numbers may be far off, and don't count as results."]}, "run_times": {"this_calculation": ["HSE06 relaxation in a fixed cell for the elastic constants, 9 runs (40 atoms, 12 k-points, spin-polarised): from 1.7 min to 7.6 min (both of those: 6 steps) on 16 vCPUs, summing to 37 min."]}}